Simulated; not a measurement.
{"formula": "NiI2", "space_group": "R-3m", "property": "the electronic and static permittivities, Born charges and optical vibrations at Γ", "method": {"name": "the dielectric response, starting from the crystal as relaxed in r²SCAN", "program": "our DFT code", "run_in": "r²SCAN, with HSE06's ε∞", "by_quantity": ["birefringence: HSE06, on the structure from r²SCAN, of the electrons alone, at long wavelengths; in size", "electronic permittivity: HSE06, on the structure from r²SCAN", "refractive index: HSE06, on the structure from r²SCAN, of the electrons alone, at long wavelengths"], "in_general": "Perturbation theory gives the electronic permittivity and, except in most magnets, the Born charges. Where it can't take the ground state's functional, another stands in. Harmonic vibrations give the ions' part. Against measurements, r²SCAN's electronic permittivity was typically 5% off (HSE06's 2%), at worst 31% high or 66% low, and the top frequency 3%. Across 120 crystals, r²SCAN's static permittivity was typically 4% off below 20, and 21% above. Our DFT code gives the electrons' response and force constants. A repeat uses VASP. Our own scripts take slopes where runs give only forces or Berry phases, impose symmetry and sum rules, find the modes, and apply Gonze and Lee's formulas."}, "caution": "Some of these results are doubtful; see the notes after them.", "structure": {"cell": {"a": 3.958, "c": 20.625}, "sites": [["Ni", "3a", 0, 0, 0], ["I", "6c", 0, 0, 0.2591]], "relaxed_in": "r²SCAN", "starting_structure": "a calculated one from the Materials Project"}, "values": {"electronic_permittivity": "5.22 (in HSE06, on the structure from r²SCAN)", "static_permittivity": 6.7, "refractive_index": "2.284 (in HSE06, on the structure from r²SCAN)", "birefringence": "0.4 (in HSE06, on the structure from r²SCAN)", "lowest_optical_vibration_at_Γ_in_cm⁻¹": "74 (in r²SCAN)", "highest_vibration_at_Γ_without_the_longitudinal_shift_in_cm⁻¹": "175 (in r²SCAN)", "highest_vibration_at_Γ_with_the_longitudinal_shift_in_cm⁻¹": 179}, "notes_on_the_results": {"notes": ["Our DFT code calculated the vibrations at Γ and the Born charges in r²SCAN, from the forces and the Berry phases with atoms moved, for the relaxed crystal, in its magnetic order. Perturbation theory here doesn't take that functional with spin, so the electronic permittivity is HSE06's, on the same structure. The field's k-mesh was a little too coarse. So the response is corrected by half of the change that PBEsol+U shows from that mesh to a converged one, since HSE06's electronic permittivity changed by about that share in our tests. Uncorrected, its mean is 5.15. In our tests HSE06's electronic permittivity was 5% below the measured one in MnO, and 7 to 25% below PBEsol+U's in four oxides.", "Electronic permittivity ε∞, with the ions held: 5.81 in the plane of a and b and 4.04 along c, with a mean of 5.22. Well below the gap and above the vibrations, the mean gives a refractive index of 2.284, and the birefringence is 0.400, with the lower index for a field along c.", "Born charges in e, as means over directions: Ni +1.57 (principal values +0.71, +2.01 and +2.01), I −0.79 (principal values −1.00, −1.00 and −0.35).", "Static permittivity, with the ions free and the cell held: 7.93 in the plane of a and b and 4.22 along c, with a mean of 6.70. Of the 1.48 that the ions add to the mean, 1.42 comes from the vibration at 145 cm⁻¹ (kinetic energy 81% Ni and 19% I). The polar vibrations' mean frequency, weighted by what each adds and taken over inverse squares, is 146 cm⁻¹.", "Optical vibrations at Γ, without the longitudinal shift, in cm⁻¹: 74 (×2), 123, 145* (×2), 175*. Those marked * are infrared-active. The lowest one's kinetic energy is 100% I, and the highest one's 81% Ni and 19% I. With the field that a long polar wave brings, the highest frequency in any direction is 179 cm⁻¹.", "For comparison, the crystal was relaxed again and calculated wholly in PBEsol, with a U of 6.2 eV on Ni. Its volume there is 4.8% smaller. That gives a mean electronic permittivity of 6.46 and a static one of 7.85, with the lowest vibration at 68 cm⁻¹."], "on_the_method": {"caveats": ["Our DFT code calculated the vibrations at Γ and the Born charges in r²SCAN, from the forces and the Berry phases with atoms moved, for the relaxed crystal, in its magnetic order. Perturbation theory here doesn't take that functional with spin, so the electronic permittivity is HSE06's, on the same structure. The field's k-mesh was a little too coarse. So the response is corrected by half of the change that PBEsol+U shows from that mesh to a converged one, since HSE06's electronic permittivity changed by about that share in our tests. Uncorrected, its mean is 5.15. In our tests HSE06's electronic permittivity was 5% below the measured one in MnO, and 7 to 25% below PBEsol+U's in four oxides."]}}, "run_times": {"this_calculation": ["Our DFT code, r²SCAN finite-difference Γ-point phonons with their ground state (6 atoms, 128 k-points, spin-polarised): 48 s on 16 vCPUs (AMD EPYC).", "Our DFT code, r²SCAN single point with Berry-phase polarisation, 4 runs (6 atoms, 10×10×10 k-mesh, spin-polarised): 32 s to 4.2 min each on 16 vCPUs, summing to 7.9 min.", "Our DFT code, HSE06 single point (6 atoms, 49 k-points, spin-polarised): 54 s on 16 vCPUs (AMD EPYC).", "Our DFT code, HSE06 DFPT permittivity and Born charges with their ground state (6 atoms, 49 k-points, spin-polarised): 8.9 min on 32 vCPUs (Intel Xeon).", "Our DFT code, PBEsol+U single point, 2 runs (6 atoms, spin-polarised): 9 s (64 k-points) and 9 s (256 k-points) on 4 vCPUs (AMD EPYC).", "Our DFT code, PBEsol+U single point with band energies, 9 runs (6 atoms, 256 k-points, spin-polarised): from 9 s (bands at 12 k-points) to 25 s (bands at 24 k-points) on 4 vCPUs (AMD EPYC), summing to 2.3 min.", "Our DFT code, PBEsol+U DFPT permittivity and Born charges with their ground state (6 atoms, 49 k-points, spin-polarised): 88 s on 4 vCPUs (AMD EPYC).", "Our DFT code, PBEsol+U DFPT permittivity and Born charges with their ground state (6 atoms, 128 k-points, 128-point k-mesh for the field's response in a reduced basis, spin-polarised): 2.3 min on 16 vCPUs (Intel Xeon).", "Our DFT code, PBEsol+U relaxation, 2 runs (6 atoms, spin-polarised): 23 s (64 k-points, 10 steps) and 24 s (256 k-points, 4 steps) on 4 vCPUs (AMD EPYC).", "Our DFT code, PBEsol+U DFPT Γ-point phonons, permittivity and Born charges with their ground state (6 atoms, 128 k-points, 128-point k-mesh for the field's response in a reduced basis, spin-polarised): 2.3 min on 16 vCPUs (AMD EPYC).", "Together these used 8.9 vCPU-hours."]}}